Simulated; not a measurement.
{"formula": "ZrRh3", "space_group": "Pm-3m", "property": "the elastic constants, and the bulk, shear and Young's moduli", "method": {"name": "small strains, starting from the crystal as relaxed in optB86b-vdW", "program": "VASP 6.6.1", "run_in": "optB86b-vdW", "as_run": ["VASP strained the relaxed crystal, in optB86b-vdW."], "in_general": "The cell is strained slightly along each independent direction, its atoms are relaxed, and the elastic constants are read from the stresses, in the ground state's own method and magnetic order. The moduli are Hill's means for a dense polycrystal at 0 K. They say how a perfect crystal gives at first, and nothing of when it yields or breaks. Our DFT code, VASP or ABINIT gives the forces and stresses, and our own scripts fit the constants to them. Outside our DFT code they also relax the atoms, and they correct VASP's stress for its cutoff."}, "notes": ["VASP strained the relaxed crystal, in optB86b-vdW."], "values": {"bulk_modulus_in_GPa": 228, "shear_modulus_in_GPa": 119, "Young's_modulus_in_GPa": 305}, "structure": {"cell": {"a": 3.929}, "sites": [["Zr", "1a", 0, 0, 0], ["Rh", "3c", 0, 0.5, 0.5]], "relaxed_in": "optB86b-vdW", "starting_structure": "a measured one from the Crystallography Open Database"}, "notes_on_the_results": {"notes": ["Elastic constants in GPa (atoms relaxed under strains of about 2%): C₁₁ = 339, C₁₂ = 172, C₄₄ = 152.", "A polycrystal, by Hill's mean: bulk modulus 228 GPa, shear modulus 119 GPa, Young's modulus 305 GPa, Poisson's ratio 0.28."]}, "run_times": {"this_calculation": ["The learned potential PET-OMat, finite-difference Hessian to precondition DFT's relaxation, 2 runs (4 atoms): 1 s each on 4 vCPUs (Intel Xeon).", "VASP, optB86b-vdW relaxation in a fixed cell for the elastic constants, 2 runs (4 atoms, 19×19×19 k-mesh, 1 step): 2.9 to 6.2 min each on 16 vCPUs.", "Together these used 2.4 vCPU-hours."]}}